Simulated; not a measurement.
{"property": "core-level binding energies and their shifts (XPS)", "surface": "fluorinated monoclinic HfO₂(001), with 7.6 bridging F per nm²", "species": "iPrOH (isopropanol), adsorbed whole. Its O is bonded to 1 Hf of the surface. It donates 1 hydrogen bond.", "structure_from": "r²SCAN+rVV10 in our DFT code relaxed it, after a search with a learned potential. It's the lowest structure found in which the adsorbate stays whole, and its reactions, which may lead lower, weren't searched for. In that functional it lies at -1.66 eV from the clean slab and the free adsorbate.", "series": ["Core levels after adsorption of water and the alcohols, ROH, on fluorinated monoclinic HfO₂(001), with 7.6 bridging F per nm², changing the group R", "Core levels after adsorption of iPrOH on monoclinic HfO₂(001), changing how the surface is ended"], "slab": "The slab was cut from the bulk crystal, with 4 trilayers, of which the lowest is held. Water was split on it, at places that were sought with the learned potential PET-MAD and ranked in r²SCAN+rVV10, and each OH was then replaced by F. Its back has the same ending, which is held too. Here its cell has 16 F, 57 O, 32 Hf, 3 C and 8 H in all, on 1.06 nm², which makes 0.95 of the added species per nm². A form in which half of the F have changed places with O is lower by about 0.01 eV for each F. The clean face is metastable, as a rearranged form of a slab of 104 atoms lies about 0.2 eV lower in r²SCAN+rVV10.", "definition": "A binding energy is the energy that takes one electron out of that atom's core shell, with the other electrons relaxed and the nuclei held, as in the main line of an X-ray photoelectron spectrum (XPS). It counts from the clean face's vacuum level, with the substrate's own lines held where they are on the clean face, as spectra are aligned in practice. A measured spectrum counts from the sample's Fermi level, and so lies several eV lower, so it's the distances between the lines here, the substrate's included, that compare with one. A shift is this line less the other, so that a positive one is a higher binding energy. Its initial-state part is the change in the depth of the shell's Kohn–Sham level without a hole, and its final-state part is the rest, which is negative where the hole is better screened. Satellites, multiplets and vibrations are left out.", "method": "Plane-wave PAW DFT in VASP 6.6.1, in r²SCAN, HSE06 and PBEsol, all on that one structure, with a cutoff of 450 eV, real-space projectors, Gaussian smearing of 0.05 eV, the Γ point, and the Coulomb kernel cut off across the vacuum. The PAW files are F, O, Hf_sv_GW, C and H. Each energy is the difference of two self-consistent total energies, with and without the hole (ΔSCF). The hole is spherical and has no spin, and the rest of the core is frozen. The runs have no spin. The electron leaves the slab. Our own classical correction turns the thin slab, with a hole in every cell, into a thick solid with one hole. It treats the hole as a charge in a layered dielectric (after Komsa and Pasquarello, Phys. Rev. Lett. 110, 095505, 2013), whose permittivity is the slab's own answer to a field in r²SCAN. With a hole the bands' fillings are held, with few or no empty bands, so VASP's warnings of too few bands and of their order are expected. The energy is minimised until a step gains under 3 meV, or for at most 16 steps (twice, if those still gain over 30), in PBEsol from the ground state's orbitals, and then in each other functional from the last one's. That aims at the state which grows out of the ground state, though where the hole pulls an empty level down, electrons can drift into it. Charges are Bader's, from critic2, and count the hole's own. They're only a rough guide to a shift, since a hole makes its atom's basin swell, and the border between two atoms of one element moves easily. So a species' gain of Bader electrons overstates what the hole draws from the slab, most of all where its atom is bonded to the surface. A bond here is a distance within about 0.4 Å of the sum of two covalent radii.", "scale": "The calculation gives only differences, so each functional is made to match one measured line of each element, which no shift depends on: O 1s at 539.9 eV in H2O gas (as given by Ozaki et al., 2016); C 1s at 290.84 eV in CH4 gas (as given by Wang and Chong, 2025); Hf 4f7/2 at 14.2 eV from the Fermi level in hafnium (as given by the X-Ray Data Booklet), with HSE06 made to match r²SCAN on HfCl4 gas instead. ", "known_errors": "Our lab check was on OH, water and small molecules on oxides, half of them on TiO₂. r²SCAN missed 14 measured shifts between two lines of one element in one sample by 0.30 eV on average, or 11% of their mean size (HSE06 by 0.31 eV and PBEsol by 0.29 eV), and by 1.1 at most, and had the right sign in 14 of the 14 of 0.2 eV or more. It missed 4 distances between lines of unlike elements by 0.34 eV on average, or 0.16% (HSE06 by 0.26 eV and PBEsol by 0.53 eV), and by 0.5 at most. That met our own marks. It had no case like this one, with such a species on this sort of substrate, so these values' errors may be larger. A transition metal's own line in a compound is less sure: r²SCAN missed 6 measured shifts of Ti, Cr, Fe and Co between gases by 0.45 eV on average, or 18% (HSE06 by 0.30 eV). The scale of Hf is set in a metallic crystal, and carries over to other materials less well. On such scales r²SCAN's binding energies of gases were off from measurements by -0.1 to +0.1 eV for Sn, -1.2 to -0.3 eV for Ti, -1.1 to -0.3 eV for Cr, +0.3 to +0.4 eV for Fe and +0.2 to +0.9 eV for Co (at most 0.3%), and no other element was tested. A distance between such a line and another element's has that error too, and shifts between like compounds should be surer. On the molecules by which we chose the PAW files, r²SCAN's shifts differed on average from those of all-electron PySCF, whose whole core relaxes, by 0.03 eV for O (2%; 8 molecules; 0.05 eV in the final-state part alone), 0.05 eV for C (1%; 10 molecules; 0.03 eV in the final-state part alone) and 0.04 eV for Hf (2%; 3 molecules; 0.25 eV in the final-state part alone). In tests on a few insulators and semiconductors, a line moved by 0.03 eV on average and 0.16 at most with the holes twice as far apart, at the same coverage (21 holes, in PBEsol); by 0.03 eV on average and 0.10 at most with a thicker slab (9 holes, in PBEsol); by 0.01 eV on average and 0.08 at most with a finer k-mesh (15 holes, in PBEsol); by 0.03 eV on average and 0.13 at most with a cutoff of 600 eV and exact projectors (9 holes, in r²SCAN). Between our thin slabs of one compound, the distance of the substrate's own lines from each other varies by up to about 0.4 eV (0.7 in SrTiO₃). No shift of a surface species from a free molecule was checked against measurements, and such a one also has the error of the face's vacuum level. The lines are for this coverage, and include the field of the species in the other cells. In three PBEsol tests outside metals, a quarter of the coverage moved a line by 0.14 to 0.37 eV, or 14 to 27% of the species' change to the vacuum level. A line also depends on its structure: bonds 0.02 Å shorter moved one molecule's Hf 4f by 0.22 eV.", "substrate": {"about": "Its own lines are of a hole on one atom near the clean slab's middle, which is only 5 Å under its outermost atoms, moved by their initial-state shifts to the mean of that element's atoms there.", "binding_energy_eV": {"Hf 4f7/2": {"r²SCAN": 22.56, "HSE06": 22.59, "PBEsol": 22.15}, "O 1s": {"r²SCAN": 536.44, "HSE06": 536.48, "PBEsol": 536.52}}, "standard_deviation_of_those_atoms'_levels_in_r²SCAN_eV": {"Hf": 0.04, "O": 0.17}, "electronic_permittivity_in_the_slab's_middle_in_r²SCAN": 4.3, "change_of_the_vacuum_level_from_the_clean_face's_in_r²SCAN_eV": -0.82}, "lines": [{"line": "O 1s", "atom": "O1", "which_is": "O in iPrOH, bonded to H and C, and to Hf of the surface", "atoms_like_it_with_itself": 1, "bond_lengths_ang": {"H": [0.98], "C": [1.47], "surface Hf": [2.23]}, "hydrogen_bonds": ["donated to O, 1.93 Å from the H"], "height_over_the_clean_face's_outermost_heavy_atom_ang": 0.9, "binding_energy_eV": {"r²SCAN": 538.87, "HSE06": 538.91, "PBEsol": 538.86}, "shifts": [{"from": "the substrate's own line", "eV": {"r²SCAN": 2.43, "HSE06": 2.43, "PBEsol": 2.34}, "initial-state_part_in_r²SCAN_eV": 1.11, "final-state_part_in_r²SCAN_eV": 1.32}, {"from": "free iPrOH's O bonded to H and C", "eV": {"r²SCAN": 0.37, "HSE06": 0.42, "PBEsol": 0.29}, "initial-state_part_in_r²SCAN_eV": 2.21, "final-state_part_in_r²SCAN_eV": -1.84}], "in_r²SCAN": {"bader_charge_without_and_with_the_hole_e": [-1.25, null], "species'_gain_of_bader_electrons_with_the_hole": 0.17, "correction_for_the_hole's_images_already_included_eV": 3.32}}, {"line": "C 1s", "atom": "C2", "which_is": "C in iPrOH, bonded to H, O and 2 C", "atoms_like_it_with_itself": 1, "bond_lengths_ang": {"H": [1.09], "O": [1.47], "C": [1.51, 1.51]}, "height_over_the_clean_face's_outermost_heavy_atom_ang": 1.9, "binding_energy_eV": {"r²SCAN": 292.38, "HSE06": 292.49, "PBEsol": 292.35}, "shifts": [{"from": "free iPrOH's C bonded to H, O and 2 C", "eV": {"r²SCAN": 0.13, "HSE06": 0.18, "PBEsol": 0.05}, "initial-state_part_in_r²SCAN_eV": 1.28, "final-state_part_in_r²SCAN_eV": -1.15}], "in_r²SCAN": {"bader_charge_without_and_with_the_hole_e": [0.43, -0.61], "species'_gain_of_bader_electrons_with_the_hole": 0.11, "correction_for_the_hole's_images_already_included_eV": 3.51}}, {"line": "C 1s", "atom": "C3", "which_is": "C in iPrOH, bonded to 3 H and C", "atoms_like_it_with_itself": 2, "bond_lengths_ang": {"H": [1.09, 1.09, 1.09], "C": [1.51]}, "height_over_the_clean_face's_outermost_heavy_atom_ang": 2.8, "binding_energy_eV": {"r²SCAN": 290.55, "HSE06": 290.59, "PBEsol": 290.5}, "shifts": [{"from": "free iPrOH's C bonded to 3 H and C (the mean of 2 such atoms, at 290.64 eV in r²SCAN, which lie from 290.56 to 290.73)", "eV": {"r²SCAN": -0.1, "HSE06": -0.07, "PBEsol": -0.17}, "initial-state_part_in_r²SCAN_eV": 0.88, "final-state_part_in_r²SCAN_eV": -0.98}], "in_r²SCAN": {"bader_charge_without_and_with_the_hole_e": [0.09, -1.08], "species'_gain_of_bader_electrons_with_the_hole": 0.08, "range_of_the_like_atoms'_initial-state_shifts_from_this_one_eV": [0.0, 0.26], "correction_for_the_hole's_images_already_included_eV": 3.64}}, {"line": "Hf 4f7/2", "atom": "Hf4", "which_is": "surface Hf bonded to 4 O and 2 F, and to O of the species", "atoms_like_it_with_itself": 1, "bond_lengths_ang": {"O": [1.94, 2.05, 2.17, 2.27], "F": [2.1, 2.17], "species O": [2.23]}, "height_over_the_clean_face's_outermost_heavy_atom_ang": -1.0, "binding_energy_eV": {"r²SCAN": 22.69, "HSE06": 22.73, "PBEsol": 22.27}, "shifts": [{"from": "the substrate's own line", "eV": {"r²SCAN": 0.13, "HSE06": 0.14, "PBEsol": 0.13}, "initial-state_part_in_r²SCAN_eV": -0.17, "final-state_part_in_r²SCAN_eV": 0.3}], "in_r²SCAN": {"bader_charge_without_and_with_the_hole_e": [2.68, 2.85], "correction_for_the_hole's_images_already_included_eV": 2.97}}], "agreement_of_the_functionals": {"shifts_whose_sign_they_agree_on": 3, "shifts_whose_sign_they_disagree_on": 0, "other_shifts_within_0.1_eV_of_zero_in_one_or_more": 2, "their_mean_span": "0.09 eV, or 15% of the shifts' mean size"}, "clean_face's_top_atoms'_binding_energies_in_r²SCAN_eV": ["Hf bonded to 4 O and 2 F, 1.1 Å deep: 22.73", "O bonded to 2 Hf, 0.2 Å deep: 535.68", "Hf bonded to 5 O and 2 F, 1.4 Å deep: 22.87", "O bonded to 3 Hf, 1.7 Å deep: 536.38", "O bonded to 4 Hf, 2.5 Å deep: 536.84"], "structure": {"about": "In Å, with z along the outward normal. The atoms with lines are numbered, and the rest of the species and the slab's nearest atoms follow.", "cell_ang": [[10.179, 0.0, 0.0], [0.0, 10.368, 0.0], [0.0, 0.0, 25.0]], "atoms": ["O1 0.00 0.00 0.00", "C2 -0.38 0.93 1.08", "C3 -1.33 0.18 1.99", "Hf4 -1.14 -0.49 -1.85", "C 0.87 1.41 1.77", "H 1.42 0.56 2.21", "H 1.54 1.94 1.10", "H 0.60 2.09 2.58", "H -0.90 1.76 0.59", "H -2.18 -0.19 1.42", "H -0.83 -0.65 2.47", "H -1.71 0.86 2.76", "H 0.97 0.03 -0.16", "O 2.58 0.57 -1.08", "O -2.52 0.62 -1.06", "O 0.17 0.88 -2.65", "F -2.17 -2.00 -0.81", "O -1.69 -2.02 -3.28", "F 0.53 -1.86 -1.60", "O -2.18 0.51 -3.60", "F -2.13 3.18 -0.88", "F 2.97 3.14 -0.89", "F 2.96 -2.02 -0.86", "F 0.49 3.40 -1.48", "Hf 1.86 1.98 -2.29", "Hf -3.23 1.97 -2.26", "Hf -3.19 -3.19 -2.23", "Hf -0.60 1.59 -4.53", "Hf 3.90 -0.53 -2.00", "Hf -2.81 -1.02 -4.94"]}, "run_times": ["the ground state of a slab in VASP, in PBEsol and then r²SCAN and then HSE06, with its answer to a field (116 atoms): 1,959 s on 16 vCPUs (AMD EPYC).", "a core hole of a slab in VASP, in PBEsol and then r²SCAN and then HSE06, 4 runs (116 atoms): 1,401 to 2,568 s each on 16 vCPUs (AMD EPYC, Intel Xeon)."]}